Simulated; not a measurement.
{"formula": "HfTi3Mn2", "space_group": "P4/mmm", "property": "magnetic ordering temperature, exchange couplings and magnons", "method": {"name": "r²SCAN linear response, with a classical Monte Carlo", "program": "The DFT code and UppASD 6.0.2"}, "notes": ["The spins are turned slightly, with all the electrons free to relax, and the energy is mapped on E = −Σ J e·e over pairs of unit vectors, so a positive J favours parallel spins.", "The Curie–Weiss temperature is much rougher than an ordering temperature, and can have the wrong sign where couplings compete.", "A coupling's neighbours are the number of such pairs that an atom of its first site has, on average.", "An element's sites are numbered as they come in the structure.", "The values leave out spin–orbit coupling.", "The remaining notes are on the crystal's structure and ground state.", "r²SCAN can give a metal moments that are too large, or that the real one lacks, and can choose the wrong order."], "caution": "Some of these results are doubtful; see the notes after them.", "values": {"curie_temperature_K": 1090, "mean_field_temperature_K": 1370, "curie_weiss_temperature_K": 1370, "model_keeps_the_order": true, "magnon_bandwidth_meV": 439, "mean_spins_by_hirshfeld_partitioning_μB": {"Mn": 2.55}, "chief_couplings": [{"pair": "Mn–Mn", "distance_Å": 2.96, "neighbours": 1, "J_meV": 53.0}, {"pair": "Mn–Mn", "distance_Å": 3.12, "neighbours": 4, "J_meV": 47.0}, {"pair": "Mn–Mn", "distance_Å": 4.3, "neighbours": 4, "J_meV": 4.8}, {"pair": "Mn–Mn", "distance_Å": 4.42, "neighbours": 4, "J_meV": 5.1}, {"pair": "Mn–Mn", "distance_Å": 5.32, "neighbours": 4, "J_meV": 4.4}, {"pair": "Mn–Mn", "distance_Å": 6.25, "neighbours": 4, "J_meV": 4.6}, {"pair": "Mn–Mn", "distance_Å": 7.09, "neighbours": 1, "J_meV": 5.3}, {"pair": "Mn–Mn", "distance_Å": 8.35, "neighbours": 4, "J_meV": 2.1}]}, "structure": {"cell": {"a": 3.124, "c": 10.049}, "sites": [["Hf", "1a", 0, 0, 0], ["Ti", "1d", 0.5, 0.5, 0.5], ["Ti", "2h", 0.5, 0.5, 0.2017], ["Mn", "2g", 0, 0, 0.3527]], "relaxed_in": "r²SCAN", "starting_structure": "a calculated one from the Alexandria database"}, "ground_state": {"method": "r²SCAN", "program": "dft", "energy_above_hull_meV_per_atom": 71, "magnetic_order": "ferrimagnetic"}, "notes_on_the_results": {"notes": ["In this calculation it is a metal. The moments on Ti1 (1.17 μB) and Ti2 (0.74 μB) count as induced, and not as spins. Induced moments are by Hirshfeld's partitioning. The spins of Mn are given the atoms' own moments, by Hirshfeld's partitioning, since the DFT code's figure for the moment that turns with each is much smaller, or of the other sign. The magnons depend on that choice, and are rough.", "All of one atom's couplings add up to: Mn +355 meV. The model fades them out between 12 and 24 Å, and each sum is of the faded ones, though the chief couplings are given whole.", "In the model this order is stable against every small turn, so no spiral, canting or other order lies lower.", "The magnons are from linear spin-wave theory without anisotropy, and the stiffness D of ħω = Dq² is 1820 meV Å². That is an exchange stiffness A of 18 pJ/m. The stiffness is for the crystal's own net moment, which is 0.49 times the sum of the model's spins. With the two so far apart, neither stiffness is given as a value. The higher magnons would be broadened by the electrons' spin flips.", "The response is on a k-mesh of 972 points, with a smearing of 0.1 eV.", "A metal's distant couplings converge slowly. In our test on 142 metals of up to 16 atoms, by the force theorem, a k-mesh 1.5 times as fine, with the couplings faded out by 36 Å, changed the mean-field temperature by a median 1%. It changed those stiffnesses and magnon speeds that we would give as values by a median 3%, and one in ten by over 14%, and it reversed the order's stability against small turns in 9 of the metals."]}, "run_times": {"this_property": ["r²SCAN single point (6 atoms, 144 k-points, spin-polarised, light settings): 8 s on 4 vCPUs (Intel Xeon).", "r²SCAN single point with exchange couplings (6 atoms, 972 k-points, spin-polarised): 19 min on 4 vCPUs (Intel Xeon).", "UppASD, classical Heisenberg Monte Carlo temperature scan with the model's ground state and spin waves (2 spins and 1,189 couplings per cell, supercells of some thousands of spins): 7.3 min on 4 vCPUs (Intel Xeon).", "Together these used 1.8 vCPU-hours."]}}